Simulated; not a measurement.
{"formula": "BaAl(BO3)F2", "space_group": "P-62c", "property": "point defect", "of": {"defect": "V on Al's site"}, "method": {"name": "r²SCAN supercell at one k-point, searched from several starting structures in PBEsol, relaxed in VASP, given its energies by single points in our DFT code, corrected for its size, and set against HSE06's band edges", "program": "VASP 6.6.1 for the supercells' structures, with our DFT code for their energies, our DFT code for the band edges and the permittivity, and pydefect 0.10.1 for the correction", "known_error": "Twenty-nine levels of Ti to Cu, nearly all in tetrahedral semiconductors, were 0.2 eV from measured ones on average, but both in gaps of over 3.5 eV were 0.8 too high; formation energies were 0.5 eV off for Schottky and Frenkel pairs, nearly all in halides, and a like calculation of neutral oxygen vacancies was 0.8 eV off. All those tests but the oxygen vacancies' had VASP's energies for the supercells, and not our DFT code's. The cells weren't relaxed again in our DFT code, which would usually change the energies only slightly. A capture's relaxation and emission peak are more sensitive to that."}, "notes": ["Charges from +2 to −2 were calculated, in a supercell of 64 atoms whose images lie 9.8 Å apart. There, at one mean-value k-point, away from Γ, VASP relaxed 26 defect structures with PBEsol, and then, with r²SCAN, the best at each charge that the defect held. A relaxation stops, often at its first step in the second functional, once it is predicted to gain under 4 meV more in the first or 8 meV in the second, and that gain is counted. One that runs out of steps may have up to 50 meV left. The size correction (after Kumagai and Oba) uses a static permittivity of 8.7 to 9.3 by axis.", "The remaining notes are on the crystal's structure and ground state.", "The gap in r²SCAN is typically 20 to 30% too narrow, by our tests."], "caution": "Some of these results are doubtful; see the notes after them.", "values": {"host_band_gap_eV": 8.3, "stable_charges": [2, 1, 0, -1, -2], "transition_levels": [{"charges": "+2/+1", "above_valence_band_eV": 1.99, "below_conduction_band_eV": 6.32}, {"charges": "+1/0", "above_valence_band_eV": 3.52, "below_conduction_band_eV": 4.79}, {"charges": "0/-1", "above_valence_band_eV": 5.79, "below_conduction_band_eV": 2.52}, {"charges": "-1/-2", "above_valence_band_eV": 8.08, "below_conduction_band_eV": 0.23}], "formation_energy_with_fermi_level_at_valence_band_top_eV": {"+2": -4.94, "+1": -2.95, "0": 0.57, "-1": 6.35, "-2": 14.43}, "formation_energy_with_fermi_level_in_mid_gap_eV": 0.57, "growth_for_these_energies": {"favours_the_defect": "most", "chemical_potentials_from_elements_at_0_K_eV": {"V": -2.83, "Al": -4.62}, "in_equilibrium_with": ["solid BaF₂ from the Materials Project", "solid Ba₃B₆O₁₁F₂ from the Materials Project", "solid Ba₃Al₂F₁₂ from the Materials Project", "solid V₃BO₆ from the Materials Project"]}, "unpaired_electrons": {"+2": 0, "+1": 1, "0": 2, "-1": 3, "-2": 4}, "capture_of_a_carrier": {"charge_before": 1, "captures": "electron", "zero_phonon_line_eV": 4.79, "relaxation_energy_eV": 1.33, "mean_phonon_energy_meV": 97, "huang_rhys_factor": 13.7, "classical_barrier_to_nonradiative_capture_eV": 2.26, "emission_peak_if_radiative_eV": 3.46, "emission_width_at_300_K_eV": 0.87}}, "structure": {"cell": {"a": 4.887, "c": 9.372}, "sites": [["Ba", "2a", 0, 0, 0], ["Al", "2c", "1/3", "2/3", 0.25], ["B", "2d", "2/3", "1/3", 0.25], ["O", "6h", 0.3829, 0.0555, 0.25], ["F", "4f", "1/3", "2/3", 0.0538]], "relaxed_in": "r²SCAN", "starting_structure": "a calculated one from the Materials Project"}, "ground_state": {"method": "r²SCAN", "program": "our DFT code", "energy_above_hull_meV_per_atom": 0, "magnetic_order": "none"}, "notes_on_the_results": {"notes": ["Aligned by the mean electrostatic potential, HSE06's valence-band top lies 0.91 eV below r²SCAN's, and its conduction-band bottom 0.21 eV above r²SCAN's, whose gap is 7.18 eV with the supercell's settings. Unless it is said below, a deep level stays put while those edges move, so its depth changes by that edge's shift.", "The formation energies and levels are from single points in our DFT code with r²SCAN, at the same k-point, on the structures that VASP relaxed: the perfect cell's and the defect's at charges of +2, +1, 0, −1 and −2. The elements' energies are our DFT code's too, as the chemical potentials are. The structures, the spins, the orbitals that decide which states count and the relaxation that follows a capture are VASP's. So are r²SCAN's own gap and band edges above, and the energy by which the perfect crystal traps a carrier, which therefore compares only roughly with the energies here.", "At a charge of +2, it has 3 O at 1.74 Å and 2 F at 1.85 Å, where Al had 3 O at 1.79 Å and 2 F at 1.84 Å. At a charge of +1, with one unpaired electron and 91% of the atoms' spin on one V, it has 3 O at 1.77 to 1.84 Å and 2 F at 1.91 Å, where Al had 3 O at 1.79 Å and 2 F at 1.84 Å. At a charge of 0, with two unpaired electrons and 95% of the atoms' spin on one V, it has 3 O at 1.89 Å and 2 F at 2.00 Å, where Al had 3 O at 1.79 Å and 2 F at 1.84 Å. At a charge of −1, with three unpaired electrons and 96% of the atoms' spin on one V, it has 3 O at 2.00 to 2.06 Å and 2 F at 2.06 Å, where Al had 3 O at 1.79 Å and 2 F at 1.84 Å. At a charge of −2, with four unpaired electrons and 92% of the atoms' spin on one V, it has 3 O at 2.11 Å and 2 F at 2.14 Å, where Al had 3 O at 1.79 Å and 2 F at 1.84 Å.", "At a charge of +1 the defect can capture an electron from the conduction-band bottom, which frees 4.79 eV. The atoms then move, by 2.4 amu^½ Å in mass-weighted distance, and give 1.33 eV to phonons, so the emission peaks at 3.46 eV. Of that relaxation, 0.56 eV is the correction for the cell's size, mostly for the ions' polarisation beyond it. The motion and its forces are only those within the cell. By the forces that set off that motion, the phonons' mean energy is 97 meV, and so the Huang–Rhys factor is 14. That makes the band 0.85 eV wide at half its height in the cold, and 0.87 eV at 300 K. The two states' parabolas cross 2.3 eV up, which is the classical barrier to capture without light. Any error in HSE06's gap passes into these energies. Stiff modes rule the phonons' mean energy, so the Huang–Rhys factor is a lower bound. This isn't the light of a transition within V's own d or f shells, which wasn't calculated. The electron is taken from its band's edge, though by this method it first traps itself in this crystal, by 1.10 eV, which would lower the zero-phonon line by as much. In our tests in GaN, this method's emission peaks were 0.15 to 0.9 eV too low.", "Where V has a partly filled d or f shell, its levels are less sure, since r²SCAN misplaces such a shell. That near the conduction-band bottom, and at so high a charge, (−1/−2) may not lie in the gap at all, given the error of the correction for the cell's size.", "F₂ and O₂ are taken as no richer than at 1000 K and 1 bar, and all else is at 0 K. With the Fermi level less than 2.95 eV above the valence-band top, or less than 1.95 eV below the conduction-band bottom, its energy is below zero, so it would form until it had pushed the Fermi level back.", "By this method, the last electron at a charge of −2 is bound hardly more deeply, if at all, than one that traps itself in the perfect crystal, which gains 1.10 eV with its self-interaction avoided. So it may belong or pass to the host, and that charge may not be stable. Only the nearest neighbours are listed, so longer bonds may be left out. HSE06 often makes so wide a gap too narrow, by a few tenths of an eV or, in the widest, by over 2 eV, so levels may lie further from one edge or both than is given, and one just inside the true gap may be missed. The edges' error also passes into the formation energies of charged states, and of those with a shallow or localised carrier."]}, "run_times": {"this_property": ["Our DFT code, r²SCAN single point (16 atoms, 75 k-points): 14 s on 4 vCPUs (Intel Xeon).", "Our DFT code, HSE06 single point with band energies (16 atoms, 32 k-points, bands at 2 k-points): 30 s on 16 vCPUs (Intel Xeon).", "Our DFT code, r²SCAN single point with band energies (16 atoms, 108 k-points, bands at 4 k-points): 19 s on 4 vCPUs (Intel Xeon).", "Our DFT code, r²SCAN DFPT Γ-point phonons, permittivity and Born charges with their ground state (16 atoms, 75 k-points, further k-points of its own for the field's response): 27 s on 16 vCPUs (AMD EPYC).", "pydefect, finite-size charge corrections, 24 runs: 2 to 3 s each on 4 vCPUs, summing to 50 s.", "Our DFT code, r²SCAN single point, 6 runs (64 atoms, 1 k-point): from 21 s (charged cell) to 34 s (spin-polarised, charged cell) on 4 vCPUs (Intel Xeon), summing to 2.7 min.", "Its runs, timed or not, include those on the perfect crystal, and any on an element, but not those behind its hull of competing phases."]}}